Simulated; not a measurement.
{"formula": "CrH16C8O2Br2", "space_group": "P-1", "property": "lattice thermal conductivity", "of": {"temperature_K": 300}, "method": {"name": "the phonons' Boltzmann equation with three-phonon, four-phonon and isotope scattering but none by spins, and wave-like tunnelling between branches, on forces from r²SCAN+rVV10", "program": "The DFT code, phono3py 4.13 and FourPhonon 1.3, with our own scripts for the force constants", "known_error": "In our tests near 300 K, some in PBEsol, crystals that were too anharmonic for this method or had imaginary modes came out at 0.3 to 4 times the measured value."}, "notes": ["The forces are those of the antiferromagnetic state that was calculated, at 0 K. Heat that the spins carry is left out, and so is their scattering of phonons. That scattering would lower the lattice's part, above all where the spins are disordered. In our test at 300 K, MnF₂, MnO and MnTe, and NiO and Fe₂O₃ with a U, came out at 0.7 to 1.4 times their measured conductivities, but Cr₂O₃ at 3.4 times.", "An element's sites are numbered in the order in which the structure lists them.", "Wavevectors q are in the reciprocal axes of the conventional cell.", "The remaining notes are on the crystal's structure and ground state.", "Without a U, the gap in r²SCAN+rVV10 of a compound with moments on an open d shell can be several times too narrow.", "r²SCAN+rVV10 can choose the wrong magnetic order, or give one to a crystal that really has none."], "caution": "Some of these results are doubtful; see the notes after them.", "structure": {"cell": {"a": 4.004, "b": 7.376, "c": 9.159, "alpha": 87.61, "beta": 78.24, "gamma": 87.37}, "sites": [["Cr", "1a", 0, 0, 0], ["H", "2i", 0.0728, 0.2422, 0.4534], ["H", "2i", 0.098, 0.0303, 0.6478], ["H", "2i", 0.1175, 0.4613, 0.6374], ["H", "2i", 0.1834, 0.5835, 0.9098], ["H", "2i", 0.2093, 0.3828, 0.1517], ["H", "2i", 0.3634, 0.7527, 0.4605], ["H", "2i", 0.5047, 0.5488, 0.6615], ["H", "2i", 0.5059, 0.9307, 0.6578], ["C", "2i", 0.0634, 0.642, 0.8213], ["C", "2i", 0.1862, 0.7498, 0.5682], ["C", "2i", 0.2339, 0.582, 0.6666], ["C", "2i", 0.2366, 0.9033, 0.6657], ["O", "2i", 0.1007, 0.8386, 0.8169], ["Br", "2i", 0.3901, 0.7917, 0.1277]], "relaxed_in": "r²SCAN+rVV10", "starting_structure": "a measured one from the Crystallography Open Database"}, "values": {"conductivity_W_per_m_K": null}, "ground_state": {"method": "r²SCAN+rVV10", "program": "dft", "energy_above_hull_meV_per_atom": 140, "magnetic_order": "antiferromagnetic"}, "notes_on_the_results": {"notes": ["The conductivity isn't settled, since the calculation gives its phonons a mean width of 47.2% of their frequencies, counting none as over 100%, which is too wide for the method, whose limit is 8%. That width may be the method's error, since the crystal has stiff bonds, with phonons up to 3125 cm⁻¹, and where such bonds swing, as in a molecular ion, this method can overstate four-phonon scattering. Without four-phonon scattering, whose calculated rates are unsure once they are so high, the mean width would be 5.5%. The fitted force constants give no imaginary phonon.", "The mesh of phonons is too coarse for it. Much of the heat would pass by tunnelling between modes, which this method overestimates in a crystal of weakly bound layers, chains or molecules. The solution itself came to 1.73 W/(m K), as a mean over directions. That and the figures below may be far off, and count as no values. In our tests, crystals that were too anharmonic mostly came out at 0.4 to 0.9 times their measured conductivities, but CuI at 4 times. The force constants were fitted to the forces in 70 randomly displaced supercells, with Born charges found by perturbation theory with PBEsol+U, on the crystal as relaxed in that, with a U of 2.8 eV on Cr.", "By direction, the solution came to 2.63 W/(m K) along a, 1.27 along b and 1.35 along c, and its principal values are 1.20, 1.35 and 2.64. The lowest lies 43° from b. The lowest isn't settled, since much of it is tunnelling between modes, which this method overestimates across weakly bound layers or chains. The middle principal value, 1.35, may be too high, since 94% of it is tunnelling between modes, which this method overestimates across weakly bound chains or molecules.", "The heat capacity is 1.64 MJ/(m³ K). In displacements as large as classical thermal motion's, the cubic forces are 13% of the harmonic ones. The strongest bonds set that figure, which says little of a loosely held atom. Over all the modes, most of which carry little heat, the phonons' widths are on average 47.2% of their frequencies, and would be 5.5% without four-phonon scattering. Four-phonon collisions make 60% of the scattering of those that carry the heat.", "Half of the heat is carried by phonons below 29 cm⁻¹, and nine tenths below 95, in a spectrum that reaches 3125 and whose widest gap runs from 1525 to 3029. Half is carried by free paths of over 4.4 nm, in modes that hold 0.37% of the heat capacity. Half is carried by phonons that are faster than 1.9 km/s, and half by those that live longer than 2.0 ps. These medians follow whichever modes still carry the heat, so more scattering can raise them.", "By frequency, in steps of 20 cm⁻¹ from zero, the shares of the heat are 12, 59, 13, 4, 3, 2, 1, 0 and 0%, with 5% above 180. By branch, counted from the lowest at each wavevector, the first 6 carry 23, 28, 34, 1, 1 and 2%, and the other 81 together 11%.", "These are the 8 modes with the largest shares of the heat on this mesh of 225 wavevectors, each with its number of equivalent wavevectors, its frequency, speed and lifetime, and their joint share: branch 3 at q = (0, 0, 1/5), ×2, 29 cm⁻¹, 3.7 km/s, 7.2 ps, 17.5%; branch 2 at q = (1/9, 0, 1/5), ×2, 25 cm⁻¹, 2.4 km/s, 3.5 ps, 4.4%; branch 1 at q = (0, 1/5, 0), ×2, 16 cm⁻¹, 1.8 km/s, 5.0 ps, 3.7%; branch 2 at q = (0, 1/5, 0), ×2, 24 cm⁻¹, 2.5 km/s, 2.5 ps, 3.6%; branch 1 at q = (1/9, 0, 0), ×2, 14 cm⁻¹, 1.8 km/s, 4.0 ps, 3.1%; branch 2 at q = (1/9, 1/5, 0), ×2, 26 cm⁻¹, 1.9 km/s, 3.6 ps, 2.7%; branch 1 at q = (1/9, 0, 1/5), ×2, 23 cm⁻¹, 2.2 km/s, 2.3 ps, 2.4%; branch 2 at q = (1/9, 0, 0), ×2, 20 cm⁻¹, 2.1 km/s, 2.2 ps, 2.4%. The modes nearest Γ also stand for the longer waves that the mesh misses, so their shares, and those of the lowest frequencies, depend on the mesh. The four-phonon rates are sampled at random, so the lifetime and share of a mode that is scattered mostly that way can be far off.", "It would be 24% higher without four-phonon scattering, the same with one isotope of each element, and the same by relaxation times, which treat every collision as resisting the flow. Tunnelling between modes gives 93% of it, or 1.6 W/(m K), which is left out of the shares of the heat above. In grains of 100 nm, whose walls scatter every phonon, it is 1.72 W/(m K), or 99% as much. That includes 1.6 W/(m K) of tunnelling, which was calculated again with the walls' scattering added to the modes' widths. Of the heat in those grains, tunnelling aside, half is carried below 31 cm⁻¹ and nine tenths below 99, and the lowest three branches carry 84%. Tunnelling isn't calculated again for the mean values without four-phonon scattering and with one isotope of each element, but is held at 1.6 W/(m K).", "By the fitted force constants, the lowest optical mode at Γ is 61 cm⁻¹, moving the atoms mostly along a, with 49% of its kinetic energy on C (19% on C2 and 12% on C3), 17% on H, 13% on Cr and 12% on O; and the lowest mode of the waves that double the cell, at q = (0, 0, 1/2), is 21 cm⁻¹, moving the atoms mostly along a, with 52% of its kinetic energy on Br, 19% on Cr, 14% on C and 12% on O. Under 40 cm⁻¹ the fit can be off by tens of cm⁻¹, and can hide a weak instability. A mode can be low because its atoms are heavy, so these shares needn't show which atom is held most loosely.", "At 300 K its phonons are strongly damped. Heat then also shifts their frequencies, which is left out, and can change the value by a third or more. The widths and the four-phonon share may be too high, and the conductivity too low, since the crystal has stiff bonds, with phonons up to 3125 cm⁻¹, and where such bonds swing, as in a molecular ion, this method can overstate four-phonon scattering. Hydrogen's zero-point motion is large, and its effect on the force constants is left out. In our test, r²SCAN gave LiH 1.5 times its measured conductivity, and NaH 3 times a pressed pellet's.", "In its harmonic spectrum, by frozen waves, a mode at Γ or on the zone's boundary is too soft, beside the calculation's noise, to be sure of its frequency or that it's real."]}, "run_times": {"this_property": ["Drawing of randomly displaced supercells: 12 s on 4 vCPUs (AMD EPYC).", "r²SCAN+rVV10 single point, 74 runs (spin-polarised): from 14 s (174 atoms, 4 k-points) to 2.6 min (290 atoms, 2×2×2 k-mesh) on 16 vCPUs, summing to 77 min.", "PBEsol+U single point, 2 runs (58 atoms, 3×3×3 k-mesh, spin-polarised): 17 to 19 s each on 16 vCPUs (Intel Xeon).", "PBEsol+U search for the lowest filling of the orbitals (58 atoms, 8 k-points, spin-polarised, light settings): 5 s on 16 vCPUs (Intel Xeon).", "PBEsol+U relaxation, 2 runs (58 atoms, spin-polarised): 25 s (3×3×3 k-mesh, 12 steps) and 29 s (80 k-points, 2 steps) on 16 vCPUs (AMD EPYC).", "PBEsol+U single point with band energies, 2 runs (58 atoms, 80 k-points, spin-polarised): 90 s (bands at 38 k-points) and 93 s (bands at 106 k-points) on 16 vCPUs (Intel Xeon).", "PBEsol+U DFPT permittivity and Born charges with their ground state (58 atoms, 36 k-points, further k-points of its own for the field's response, spin-polarised): 2.1 min on 16 vCPUs (AMD EPYC).", "phono3py and FourPhonon, phonon Boltzmann transport with three-phonon scattering and randomly sampled four-phonon processes, after a fit of force constants to given forces (29 atoms, 225 three-phonon q-points): 24 min on 32 vCPUs (Intel Xeon).", "Together these used 35 vCPU-hours."]}}